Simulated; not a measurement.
{"property": "adsorption energy", "adsorbate": "Cr(CO)6", "adsorbate_name": "hexacarbonylchromium", "adsorbate_formula": "C6CrO6", "surface": "bare Ir(111)", "series": ["Adsorption of the metal carbonyls on bare Ir(111), changing the metal", "Adsorption of Cr(CO)6 on the close-packed faces of bare metals, changing the metal"], "definition": "The energy of the slab with one adsorbate, less those of the relaxed clean slab and the free adsorbate, so that a negative one means binding. It has no zero-point, thermal or spin–orbit term.", "method": "Plane-wave PAW DFT, with a dipole correction and Gaussian smearing of 0.2 eV, extrapolated to none. r²SCAN+rVV10 relaxed the slabs at a cutoff of 570 eV with a shifted 2×2 mesh, and their energies are single points with a shifted 3×3 mesh. rev-vdW-DF2 and vdW-DF2 each relaxed the lowest structure and its references again, with no search of its own (so a looser form may be lower in it) and with the slab scaled to its own lattice, at 510 eV (570 for vdW-DF2). The free adsorbate is in a box, at Γ with 0.01 eV of smearing, relaxed from a conformer that the learned potential OrbMol chose. The DFT code's cutoffs are the middle of a smooth edge, and its single points have its search for lower electronic states. The slab's runs have no spin, and that with the adsorbate was tested for a magnetic state.", "slab": "The slab was cut from the bulk crystal, with 4 atomic layers. The lowest 2 are held at the bulk's places. Its cell has 64 Ir, and one adsorbate on one side, which is 0.98 per nm².", "search": "The learned potential PET-MAD with D3 and another learned potential proposed poses from 240 starts and 64 further moves. DFT took a few steps in 13 trials, and went on to relax 6. The search was for the whole molecule, and didn't look for its reactions, whose products may lie much lower. Whichever whole structure was lowest was relaxed further, with a tolerance of 0.005 eV/Å. DFT also started from the structure that was found for W(CO)6 on the same slab, with its metal replaced. Starts were put in contact, so a barrier may lie between the gas and a structure here.", "known_errors": "Against 16 measured energies of NH₃ and small organic molecules on Cu, Ag, Au and Pt, r²SCAN+rVV10 failed our check. It missed them by 0.22 eV on average (31% of their mean), always binding too strongly, and changes between like cases by 0.22 eV (42%). The other methods' errors in the energies were 11% in rev-vdW-DF2, 34% in vdW-DF2 and 55% in RPBE (4 cases). None of those adsorbates had Cr. Against the RPA on its own structures, on Cu, Ru, Mo and TiN, r²SCAN+rVV10 bound molecules more strongly by 0.42 eV on average (44%, in 38 cases), and atoms and radicals by 0.45 eV (12%, in 17). rev-vdW-DF2 did so by 21% and 13%. In 70 random cases, two searches that were at least as thorough as this one differed by over 0.05 eV in five (by up to 1.2 eV, or about 50%), and in a sixth only one of them found a minimum with the molecule whole. So a lower structure is missed in a few per cent or more. In 25 cases, 1.3 to 2 times the area moved the energy by 0.02 eV on average (1%), and 0.19 at most. On ten metallic faces two more held layers moved CO's and O's energies by 0.06 eV on average (2%), and by 0.13 at most. ", "adsorption_energy_eV": {"r²SCAN+rVV10": -1.63, "rev-vdW-DF2": -1.16, "vdW-DF2": null}, "why_null": {"vdW-DF2": "It didn't keep this form in that functional. It is split into C4CrO4 (bonded to the surface's Ir) and 2 × CO (bonded to the surface's Ir). Within the adsorbate 2 Cr–C bonds opened."}, "agreement": "The 2 functionals agree on the sign. They span 0.47 eV, or 29% of r²SCAN+rVV10's value.", "lower_product_from_another_start": {"about": "So in r²SCAN+rVV10 the whole adsorbate is at best metastable. The barrier to this wasn't calculated and may be high, and other products may lie lower.", "binding": "It is split into C4CrO4 (bonded to the surface's Ir) and 2 × CO (bonded to the surface's Ir). Within the adsorbate 2 Cr–C bonds opened.", "energy_from_the_same_zero_eV": {"r²SCAN+rVV10": -4.53, "rev-vdW-DF2": -3.86, "vdW-DF2": null}, "why_null": {"vdW-DF2": "It didn't keep this form in that functional. It is split into C3CrO3 (bonded to the surface's Ir) and 3 × CO (bonded to the surface's Ir). Within the adsorbate 3 Cr–C bonds opened."}}, "log10_of_the_desorption_rate_per_s": {"about": "Only an estimate, which takes the binding energy for the barrier. Its prefactor of 1e16 per second is assumed, and could be off by two or three powers of ten. Each 0.1 eV of error in the energy is about another, and r²SCAN+rVV10 mostly binds too strongly, so the true rate is probably higher, and may lie outside the range. A reaction may come first.", "150 °C": {"r²SCAN+rVV10": -3, "range_over_the_functionals": [-3, 2]}, "300 °C": {"r²SCAN+rVV10": 2, "range_over_the_functionals": [2, 6]}}, "in_r²SCAN+rVV10": {"geometry": {"about": "A bond here is a distance within 0.4 Å of the sum of two covalent radii, or 0.3 Å with H.", "binding": "2 of its C are each bonded to 1 Ir of the surface; 2 of its O are each bonded to 1 Ir of the surface.", "bonds_to_the_surface": {"adsorbate C (which had bonds to 1 Cr and 1 O) to surface Ir": {"ang": [1.93, 1.94], "bond_index_ICOBI": [0.79, 0.78]}, "adsorbate O (which had bonds to 1 C) to surface Ir": {"ang": [2.25, 2.25], "bond_index_ICOBI": [0.23, 0.22]}}, "height_of_its_lowest_C_over_the_outermost_Ir_ang": 1.86, "its_most_changed_bonds_free_and_adsorbed_ang": {"Cr–C": [[1.895, 2.08], [1.895, 2.075], [1.895, 1.86], [1.895, 1.861]], "C–O": [[1.142, 1.221], [1.142, 1.22], [1.142, 1.144], [1.142, 1.143]]}, "largest_move_in_the_slab_but_for_H_ang": {"Ir": 0.21}, "shortest_distance_to_its_periodic_images_ang": 5.16}, "parts_of_the_energy_eV": {"straining_the_slab": 0.54, "straining_the_adsorbate": 2.36, "between_its_periodic_images_without_the_slab": -0.01, "joining_the_two_in_those_shapes": -4.52}, "rVV10's_term_within_the_whole_eV": -0.95, "bader_charges_e": {"net_on_the_adsorbate's_atoms": -0.52, "at_its_closest_bonds_before_and_after": {"adsorbate C (which had bonds to 1 Cr and 1 O)": [0.97, 0.64], "adsorbate O (which had bonds to 1 C)": [-1.18, -1.15], "surface Ir": [-0.07, -0.01]}}, "dipole_of_the_free_adsorbate_debye": 0.0, "work_function_clean_and_covered_eV": [5.63, 5.47], "d_band_centre_of_the_clean_site_from_the_fermi_level_eV": {"Ir": -2.32}, "other_relaxed_structures": [{"binding": "No atom of it is within bonding distance of the surface, and it has no ordinary hydrogen bond.", "energy_from_the_same_zero_eV": -0.55}], "structure": {"about": "In Å, from the slab's nearest atom, with z along the outward normal.", "cell_ang": [[10.844, 0.0, 0.0], [-5.422, 9.391, 0.0], [0.0, 0.0, 28.0]], "adsorbate": ["Cr 1.41 -0.04 2.56", "C 0.23 -0.29 3.97", "O -0.49 -0.42 4.85", "C -0.28 -0.89 1.69", "O -1.03 -1.81 1.98", "C 1.97 -1.88 2.71", "O 2.28 -2.92 3.06", "C 0.83 1.78 2.77", "O 0.49 2.82 3.12", "C 2.66 0.16 3.93", "O 3.41 0.25 4.78", "C 3.04 0.89 1.68", "O 3.79 1.81 1.97"], "nearest_atoms_of_the_slab": ["Ir 0.00 0.00 0.00", "Ir 2.77 0.02 -0.02", "Ir -1.34 -2.38 -0.17", "Ir 4.15 2.37 -0.18", "Ir 1.34 2.38 -0.21", "Ir 1.45 -2.39 -0.21", "Ir -2.71 0.03 -0.22", "Ir 5.50 -0.02 -0.22", "Ir 4.13 -2.36 -0.21", "Ir -1.33 2.37 -0.21", "Ir 2.76 -4.70 -0.21", "Ir -4.04 -2.36 -0.21", "Ir 2.74 4.70 -0.21", "Ir 0.06 -4.70 -0.21", "Ir 6.83 2.36 -0.21", "Ir 0.04 4.70 -0.21"]}}, "as_the_other_functionals_relaxed_it": {"rev-vdW-DF2": {"lattice_longer_by_percent": 0.6, "bond_from_its_C_to_Ir_ang": 1.95}}, "orbital_levels_from_the_vacuum_eV": {"about": "An empty level within 1.2 eV of the vacuum is left out.", "r²SCAN+rVV10": {"free_adsorbate": {"highest_filled": -6.6, "lowest_empty": -2.26}}}, "runs_below": "They are those on the slab with its adsorbate, and any that ran out of memory. The references' had like inputs, and are left out with their warnings. The first steps were stopped after six on purpose, which the DFT code can call a failure.", "run_times": ["relaxations with a learned potential, and not DFT (77 atoms): 41 s on one shared H100.", "search for poses with the learned potential PET-MAD-S 1.6.0 and D3 (77 atoms): 814 s on 16 vCPUs (Intel Xeon).", "r²SCAN+rVV10 first steps from several poses in the DFT code, 4 runs (77 atoms): 197 to 1,495 s each on 8 vCPUs (AMD EPYC, Intel Xeon).", "r²SCAN+rVV10 relaxation, 7 runs (77 atoms): 97 to 1,407 s each on 8 vCPUs (AMD EPYC, AMD EPYC 9755, Intel Xeon).", "r²SCAN+rVV10 single point (77 atoms): 2,853 s on 16 vCPUs (AMD EPYC 9755).", "r²SCAN+rVV10 single point, 2 runs (77 atoms): 703 to 1,399 s each on 8 vCPUs (AMD EPYC 9755, Intel Xeon).", "rev-vdW-DF2 relaxation, 2 runs (77 atoms): 565 to 566 s each on 8 vCPUs (AMD EPYC, AMD EPYC 9755).", "rev-vdW-DF2 single point, 2 runs (77 atoms): 137 to 512 s each on 8 vCPUs (AMD EPYC, AMD EPYC 9755).", "vdW-DF2 relaxation, 2 runs (77 atoms): 700 to 1,442 s each on 8 vCPUs (AMD EPYC, AMD EPYC 9755).", "vdW-DF2 single point, 2 runs (77 atoms): 251 to 252 s each on 8 vCPUs (AMD EPYC 9755, Intel Xeon)."]}